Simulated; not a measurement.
{"formula": "KPrO2", "space_group": "R-3m", "property": "effective masses", "method": {"name": "r²SCAN without spin–orbit coupling or phonons, as the bare bands' conductivity masses, averaged over each edge's carriers at 300 K", "program": "Our DFT code and BoltzTraP2 26.3.1", "known_error": "We have no test with 4f electrons in the core, and in our tests against HSE06 with spin–orbit coupling, r²SCAN's mean masses were 8% off for the electrons of 12 semiconductors and 13% off for the holes of nine, which were mostly too light."}, "notes": ["A carrier's mass is the harmonic mean over directions.", "The distance to the next band is the least at one k-point, among the states within 0.1 eV of the edge.", "Real 4f levels, which are left out, can lie within the gap, and then take the place of a band edge.", "Coordinates of k are in the reciprocal axes of the conventional cell.", "The remaining notes are on the crystal's structure and ground state.", "Pr is calculated as trivalent, with its 4f electrons held in the core, so their moment and levels are left out. Its PAW file is pslibrary's, regenerated with an added f projector that was set by agreement with VASP.", "The gap in r²SCAN is usually too narrow, but the 4f levels that are left out, above all Pr's and Tb's, can really lie inside a wide gap, and make the real one narrower still."], "caution": "The crystal's structure or ground state is in some doubt; see the notes after the results.", "structure": {"cell": {"a": 3.663, "c": 18.761}, "sites": [["K", "3a", 0, 0, 0], ["Pr", "3b", 0, 0, 0.5], ["O", "6c", 0, 0, 0.2316]], "relaxed_in": "r²SCAN", "starting_structure": "a measured one from the Crystallography Open Database"}, "values": {"electron_mass_mₑ": 0.71, "electron_masses_by_direction_mₑ": {"in the ab plane": 0.71, "along c": 0.71}, "electron_density_of_states_mass_mₑ": 1.6, "effective_density_of_conduction_states_at_300_K_per_cm3": 4.9e+19, "conduction_bottom_at": "zone-boundary point k = (0, 0.5, 1)", "distance_to_the_next_conduction_band_eV": 2.15, "hole_mass_mₑ": 2.8, "hole_masses_by_direction_mₑ": {"in the ab plane": 2.2, "along c": 7.5}, "hole_density_of_states_mass_mₑ": 8.1, "effective_density_of_valence_states_at_300_K_per_cm3": 5.8e+20, "valence_top_at": "Γ", "distance_to_the_next_valence_band_eV": 0.0}, "ground_state": {"method": "r²SCAN", "program": "our DFT code", "energy_above_hull_meV_per_atom": 0, "magnetic_order_without_4f_moments": "none"}, "notes_on_the_results": {"notes": ["Two bands meet at the valence top.", "The remaining notes are on the crystal's structure and ground state.", "Learned potentials relaxed some other structures of this formula and put them higher, and DFT didn't calculate them, so one may still be lower."]}, "run_times": {"this_property": ["Our DFT code, r²SCAN single point with band energies, 5 runs (4 atoms, 196 k-points): from 7 s (bands at 98 k-points) to 10 s (bands at 320 k-points) on 4 vCPUs (AMD EPYC), summing to 42 s.", "BoltzTraP2, band interpolation and Boltzmann transport (4 atoms, 4 bands, 612 irreducible k-points): 10 s on 4 vCPUs (Intel Xeon).", "Together these used 3.5 vCPU-minutes."]}}